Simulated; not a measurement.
{"formula": "Ba3CaNi", "space_group": "Pm-3m", "property": "plasma frequency and Fermi velocity", "method": {"name": "r²SCAN", "program": "The DFT code and BoltzTraP2 26.3.1", "known_error": "In our tests on 28 metals, its plasma frequencies missed the measured ones by 13% in the median and were mostly too high, most of all in the magnets Fe and FeSn, at 1.7 and 2.6 times the measured."}, "notes": ["BoltzTraP2 interpolated the bands from 44 irreducible k-points. The sums over the Fermi surface are at 300 K, without spin–orbit coupling. The plasma frequency is Drude's, unscreened. All electrons are taken to have one mean free path λ, which isn't calculated. Correlations that make electrons heavier are left out."], "structure": {"cell": {"a": 6.206}, "sites": [["Ba", "3c", 0, 0.5, 0.5], ["Ca", "1a", 0, 0, 0], ["Ni", "1b", 0.5, 0.5, 0.5]], "relaxed_in": "r²SCAN", "starting_structure": "a calculated one from the Alexandria database"}, "values": {"plasma_frequency_eV": 2.65, "rms_fermi_velocity_1e5_m_per_s": 4.45, "resistivity_times_mean_free_path_1e-16_ohm_m2": 31.8}, "ground_state": {"method": "r²SCAN", "program": "dft", "energy_above_hull_meV_per_atom": 105, "magnetic_order": "none"}, "notes_on_the_results": {"notes": ["On their own k-mesh, these sums have 0.65 states per eV and atom at the Fermi level."]}, "run_times": {"this_property": ["r²SCAN single point with band energies, 2 runs (5 atoms, 256 k-points): 9 s (bands at 28 k-points) and 9 s (bands at 44 k-points) on 4 vCPUs (AMD EPYC).", "r²SCAN single point with band energies (5 atoms, 256 k-points, bands at 320 k-points): 7 s on 16 vCPUs (AMD EPYC).", "BoltzTraP2, band interpolation and Boltzmann transport, 2 runs (5 atoms, 4 bands): 2 s (28 irreducible k-points) and 2 s (44 irreducible k-points) on 4 vCPUs (AMD EPYC).", "Together these used 3.3 vCPU-minutes."]}}